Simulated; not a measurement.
{"material": "amorphous Zr₅₅Ta₃₁Nb₇Ti₇ oxide", "nominal_atomic_percent": {"Nb": 2.19, "O": 68.65, "Ta": 9.72, "Ti": 2.19, "Zr": 17.24}, "how_its_cells_were_made": "The learned potential PET-MAD-S 1.6 cooled 6 melts of about 100 atoms (starting temperature 3700 to 4400 K) at 81 to 98 K/ps, with its pressure corrected to DFT's, to 45% of their starting temperature, and then to 300 K in a few ps. VASP, in r²SCAN+rVV10 without spin, then relaxed each glass's atoms and volume at 0 K. Springs kept the hot anions from pairing. So fast a quench leaves more disorder than a real glass has, and the composition may really crystallise or unmix.", "cells": 6, "density": {"method": "The volume that VASP's r²SCAN+rVV10 gave after the learned potential's quench.", "known_error": "It was 4% from the measured density (root mean square) in 45 oxide glasses and dense films.", "g_per_cm3": 6.17}, "thermal_conductivity": {"method": "Calculated by the harmonic theory of Allen and Feldman, in r²SCAN+rVV10 without spin, by our plane-wave PAW DFT code. That relaxed each cell's atoms again at its volume, to 0.003 eV/Å, and found its force constants by perturbation theory, at 500 eV and Γ. They were interpolated to 4×4×4 wavevectors, with the long-ranged forces of the Born charges. A mode's diffusivity sums its couplings to the others by the heat flux, and we gave that sum's delta function a Gaussian's standard deviation of 1.1 to 1.2 meV, which is four spacings of the lower half of the modes. The modes have Bose–Einstein statistics, and the structure is frozen at every temperature. Anharmonicity, the long free paths of sound waves, any electrons' heat and a film's interfaces are left out.", "known_error": "It usually reads low, and it failed its check on films. For about 55 bulk oxide glasses at room temperature, it gave a median 0.8 of the measured value, and 0.65 to 1.1 for eight in ten. About a quarter of those were measured as diffusivities, which we multiplied by our own heat capacities. For 19 oxide and nitride films the median was 0.8 too, but that range was 0.5 to 1.6, and it predicted the changes between one laboratory's films no better than assuming none. In–Zn and In–Ga–Zn oxides read 0.45 to 0.75, and no oxide of Hf or Zr could be checked. Other temperatures are nearly unchecked, and the cold values can be much lower still, as Si₃N₄'s was at 100 K.", "numerical_tests": "In tests on three to fourteen oxide cells each, other k-points, a higher cutoff or HSE06 moved the value at 300 K by under 2%. Twice the atoms moved Al₂O₃'s by 2%, and SiO₂'s by −1 ± 8%. VASP's force constants, with our own sum, agreed within 3% in two cells.", "cautions": ["Some of these results are doubtful; see the notes after them."], "at_300_k_w_per_m_k": 0.892, "its_standard_error_over_the_cells": 0.02, "by_cell_at_300_k_w_per_m_k": {"1": 0.89, "2": 0.829, "3": 0.872, "4": 0.913, "5": 0.894, "6": 0.952}, "thermal_diffusivity_at_300_k_mm2_per_s": 0.369, "by_temperature_w_per_m_k": {"100 K": 0.429, "150 K": 0.603, "200 K": 0.731, "250 K": 0.824, "300 K": 0.892, "400 K": 0.977, "500 K": 1.03, "600 K": 1.06}, "notes_on_the_results": {"cautions": ["In cell 5, some interpolated modes away from Γ are imaginary, and are left out."]}}, "minimum_thermal_conductivity": {"method": "Cahill and Pohl's formula, for comparison, with the speeds of sound from Voigt's averages of VASP's r²SCAN+rVV10 elastic constants. For those a learned potential proposed how the ions follow a strain.", "known_error": "For about 75 oxides and nitrides, the value at 300 K was a median 1.0 times the measured one, and 0.7 to 1.6 for eight in ten. Such cells' Young's moduli average about a fifth under the measured ones, so the speeds are probably a tenth low.", "longitudinal_and_transverse_speeds_km_per_s": [5.13, 2.6], "at_300_k_w_per_m_k": 0.94, "at_high_temperature_w_per_m_k": 1.1}, "thermodynamics": {"method": "Our harmonic sums over the same r²SCAN+rVV10 modes of our DFT code, at constant volume.", "known_error": "They weren't checked against measurements. They leave out anharmonicity, expansion, the glass transition and the configurational entropy.", "heat_capacity_j_per_g_k": {"100 K": 0.156, "150 K": 0.241, "200 K": 0.307, "250 K": 0.356, "300 K": 0.392, "400 K": 0.439, "500 K": 0.466, "600 K": 0.482}, "vibrational_entropy_at_300_k_j_per_k_and_mole_of_atoms": 19.1, "zero_point_energy_mev_per_atom": 70.4}, "vibrations": {"method": "Our sums over the same harmonic r²SCAN+rVV10 modes and Allen–Feldman diffusivities of our DFT code, with the cells pooled. A participation ratio is 1 where all atoms share a mode's energy equally.", "known_error": "They weren't checked against measurements. In four cells of various glasses, VASP's wavenumbers agreed within about 5 cm⁻¹ (root mean square). So small a cell describes the lowest band poorly, and overstates a localised mode's participation ratio.", "columns": ["per cent of the modes", "their mean diffusivity in mm²/s", "per cent of the conductivity at 300 K", "their mean participation ratio at Γ", "per cent of the infrared intensity at Γ, by the Born charges of every cell"], "by_wavenumber_per_cm": {"0 to 50": [1.6, 1.031, 5.9, 0.21, 0.2], "50 to 100": [6.4, 0.544, 12.5, 0.25, 0.6], "100 to 150": [8.4, 0.443, 13.1, 0.31, 1.6], "150 to 200": [8.8, 0.395, 11.9, 0.38, 3.4], "200 to 250": [9.1, 0.36, 10.8, 0.41, 5.6], "250 to 300": [8.8, 0.33, 9.2, 0.42, 8.9], "300 to 350": [8.0, 0.32, 7.6, 0.42, 11.8], "350 to 400": [7.2, 0.301, 6.0, 0.39, 11.6], "400 to 450": [6.9, 0.285, 5.1, 0.36, 9.8], "450 to 500": [6.7, 0.268, 4.3, 0.32, 9.8], "500 to 550": [5.7, 0.268, 3.3, 0.28, 8.6], "550 to 600": [4.8, 0.29, 2.8, 0.27, 6.7], "600 to 650": [4.4, 0.307, 2.5, 0.26, 7.1], "650 to 700": [3.2, 0.299, 1.6, 0.24, 4.6], "700 to 750": [2.4, 0.363, 1.2, 0.26, 2.5], "750 to 800": [2.6, 0.332, 1.1, 0.24, 2.6], "800 to 850": [2.2, 0.223, 0.6, 0.18, 1.6], "850 to 900": [1.8, 0.233, 0.4, 0.1, 2.0], "900 to 950": [1.0, 0.13, 0.1, 0.07, 0.9], "950 to 1000": [0.1, 0.044, 0.0, 0.04, 0.1]}}, "dielectric_response": {"method": "Perturbation theory in r²SCAN+rVV10 by our DFT code, on a shifted 2×2×2 mesh, with the ions' part from the harmonic modes at Γ. One soft mode can dominate that part in a cell, so these are medians over every cell.", "known_error": "These weren't themselves checked against measurements. In 356 oxide cells both constants were a median 2% above those of a method in VASP, whose static constant erred by about 25% against measured oxides. That one was 1.6 to 1.8 times too high for five of nine films with much La or Zr, and only 0.4 to 0.6 of the four highest measured constants, those of Nb₂O₅, SrTa₂O₆, LaLuO₃ and a bismuth borate.", "electronic_dielectric_constant": 4.66, "static_dielectric_constant": 22.4, "mean_born_charges_e": {"Nb": 5.76, "O": -2.54, "Ta": 6.01, "Ti": 4.89, "Zr": 5.42}}, "run_times": ["r²SCAN+rVV10 relaxation, perturbation theory with a field and Allen–Feldman sums in our DFT code, 6 runs (99 to 102 atoms): 513 to 587 s each on 16 vCPUs (AMD EPYC)."]}